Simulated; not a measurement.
{"formula": "LaGa3(BO3)4", "space_group": "R32", "property": "dielectric response", "method": {"name": "r²SCAN perturbation theory, at 0 K", "program": "dft", "known_error": "In our tests against measurements, in r²SCAN, electronic permittivities of main-group and closed-shell compounds were typically 4% too high (65 crystals)."}, "notes": ["The indices and the reflectance, at normal incidence, hold well below the gap and above the vibrations, and the polarisability is by Clausius and Mossotti's relation. A single permittivity is a mean over directions, and the single index and the reflectance follow from the mean electronic permittivity. The principal indices are listed lowest first, and the birefringence is their spread.", "Tensors have x along a and y in the plane of a and b, and a Born tensor is that of the atom at its site's listed position, with a row for each direction of the field. An element's sites are numbered in the structure's order.", "The listed frequencies are harmonic, at Γ and transverse, with each degenerate set given once. Stability away from Γ wasn't calculated.", "The remaining notes are on the crystal's structure and ground state.", "The gap in r²SCAN is typically 20 to 30% too narrow, by our tests."], "caution": "Some of these results are doubtful; see the notes after them.", "values": {"static_permittivity": null, "electronic_permittivity": 3.4, "ionic_permittivity": null, "refractive_index": 1.84, "principal_refractive_indices": [1.784, 1.872, 1.872], "birefringence": 0.087, "reflectance_below_the_gap": 0.088, "electronic_polarisability_Å3_per_formula_unit": 21.0, "static_permittivity_tensor": null, "electronic_permittivity_tensor": [[3.5, 0, 0], [0, 3.5, 0], [0, 0, 3.18]], "born_charges_e": [{"site": "La", "mean": 4.15, "tensor": [[4.18, 0, 0], [0, 4.18, 0], [0, 0, 4.09]]}, {"site": "Ga", "mean": 3.45, "tensor": [[3.41, 0, 0], [0, 3.46, 0.07], [0, 0.06, 3.49]]}, {"site": "B1", "mean": 2.34, "tensor": [[3.1, 0, 0], [0, 3.1, 0], [0, 0, 0.83]]}, {"site": "B2", "mean": 2.25, "tensor": [[2.68, 0, 0], [0, 3.11, 0.2], [0, 0.1, 0.95]]}, {"site": "O1", "mean": -1.94, "tensor": [[-2.72, 0, 0], [0, -1.65, -0.15], [0, -0.11, -1.45]]}, {"site": "O2", "mean": -1.92, "tensor": [[-2.88, 0, 0], [0, -1.42, -0.31], [0, -0.23, -1.46]]}, {"site": "O3", "mean": -2.0, "tensor": [[-2.7, 0.1, -0.16], [0.05, -1.73, -0.5], [-0.17, -0.44, -1.58]]}], "infrared_active_frequencies_cm-1": [17, 88, 159, 164, 188, 197, 212, 230, 254, 263, 274, 319, 329, 374, 387, 389, 403, 418, 459, 591, 639, 640, 674, 690, 743, 761, 973, 1204, 1235, 1323, 1345], "permittivity_that_each_adds": null, "other_optical_frequencies_cm-1": [180, 287, 485, 652, 940, 1004, 1243], "highest_polar_longitudinal_frequency_cm-1": 1446}, "structure": {"cell": {"a": 9.532, "c": 7.557}, "sites": [["La", "3a", 0, 0, 0], ["Ga", "9d", 0.553, 0, 0], ["B", "3b", 0, 0, 0.5], ["B", "9e", 0.4433, 0, 0.5], ["O", "9e", 0.5891, 0, 0.5], ["O", "9e", 0.8544, 0, 0.5], ["O", "18f", 0.0289, 0.2179, 0.1903]], "relaxed_in": "r²SCAN", "starting_structure": "a calculated one from the Alexandria database"}, "ground_state": {"method": "r²SCAN", "program": "dft", "energy_above_hull_meV_per_atom": 12, "magnetic_order": "none"}, "notes_on_the_results": {"notes": ["The static permittivity is too unsure to count as a result. A polar vibration, at 17 cm⁻¹, is too near zero to tell whether the crystal would distort, since for such a vibration a real frequency under 23 cm⁻¹ can't be told from an imaginary one. As calculated, the static permittivity would be 11.6 in the plane of a and b and 91.5 along c, with a mean of 38.2. The polar vibrations' mean frequency, weighted by what each adds and taken over inverse squares, is only roughly 19 cm⁻¹.", "The lowest optical vibration's kinetic energy is 45% La, 37% O and 15% Ga, and the highest one's 73% B and 27% O."]}, "run_times": {"this_property": ["r²SCAN DFPT Γ-point phonons, permittivity and Born charges with their ground state (20 atoms, 54 k-points, further k-points of its own for the field's response): 39 s on 16 vCPUs (AMD EPYC)."]}}